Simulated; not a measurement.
{"what": "The least recoil energy that knocks Cl off a surface, as in sputtering and in the ion step of plasma atomic layer etching", "surface": "a rearranged form of amorphous Al₂O₃ with OH, then modified (added HCl: 1 in the cell, or 0.9 per nm²)", "kick": "It's given to the Cl atom, along the outward normal.", "series": "Other records change the material, its ending, the modifier, its coverage, the kicked atoms or the angle.", "method": "Born–Oppenheimer molecular dynamics in plane-wave PAW DFT, with r²SCAN in VASP, a cutoff of 400 eV and no dipole correction. It has Γ alone, Gaussian smearing of 0.08 eV, whose free energy it follows, and the PAW files Al, Cl, H and O.", "search": "The kicked atoms are given one common velocity, and the rest start still, at 0 K. Velocity Verlet moves them on VASP's forces, with no thermostat and a time step that keeps each move under about 0.1 Å. As bonds stretch, the electrons are solved again from spin-polarised starts, and a lower state is taken. A trial near the threshold then goes back to about where that state became the lower. The energy that it still gains is added to the outward motion of the kicked atoms and their ligands. A trial ends once the leading atom has turned back, or has come clear, with whatever it carries, by 2.5 Å more than the covalent radii's sum and at least 4 Å, or by 0.8 Å less once it's over the whole slab and pulled by under 0.2 eV/Å. One that does neither in 1.6 ps or 700 steps, or that nears the slab's next image, counts as not leaving. One that is clear counts as leaving if it has energy to spare. That is its kinetic energy along the normal, less the binding that remains and the numerical drift of the total energy, of which a hot molecule, or one with atoms that weren't kicked, is charged only its rise's share. The binding comes from the slab and the fragment calculated apart, each neutral and as it stands. Kicks are tried until one that takes it off and one that doesn't lie within 6%. That assumes that a stronger kick never does less, which can fail where the atom runs into others or can take them with it. Where that seemed likely, a weaker kick was tried too.", "limits": "This is one site and one direction, and counts only the first flight. What leaves is taken to be neutral, and the electrons stay in their lowest state that was found. Their total spin is free to change, which a real flight may be too quick for, and would then cost more. There are no vibrations, which would spread the threshold, and no spin–orbit coupling, which would lower it for a heavy open-shell atom. It isn't the ion energy at which sputtering begins, since an ion passes on only part of its energy, and that has to be turned outwards.", "check_against_measurements": "Three thresholds in r²SCAN were checked against electron-beam damage. A threshold's largest part is the energy to free an atom, which was checked by 24 elements' cohesive energies, without zero-point or spin–orbit terms. In r²SCAN those are a mean of 0.36 eV (6%) off, and the differences between elements 0.51 eV (25%), of which 94% have the right sign. The three thresholds meet the marks that were set beforehand, and those differences miss theirs, of 20%. Neither check has a surface of this sort, so it's unchecked.", "slab": "Al₃₆ClH₁₅O₆₁, over 111 Å². The slab was cut from a glass that the learned potential PET-MAD-S 1.6 quenched from the melt, and that r²SCAN+rVV10 relaxed to zero stress. Its lower part is held, and carries three split water molecules. That potential placed the water, and annealed the slab, and r²SCAN+rVV10 then chose among several forms. This is one patch of 1.1 nm² of one glass, whose sites differ from each other and from other patches'. All that, and any count in its name, describes the surface as it was first made. A further search with nothing added, on learned potentials and then in DFT, found a rearranged form, which is the start here. Its energy against the first, in eV a cell, is -0.96 in r²SCAN+rVV10, -0.97 in RPBE and -1.06 in rev-vdW-DF2. Back bonds broken: 7 Al–O. New ones: 8 Al–O. It has 2 fewer OH and 1 more H₂O. Some H has gone into the slab, down to 3.7 Å under its top cation. A real surface needn't have this form. The modified layer is the lowest, in r²SCAN+rVV10 in our DFT code, of those that learned potentials proposed after 3,888 trial structures. A plasma leaves a layer that is less ordered, and often thicker. Its lattice is r²SCAN+rVV10's, from our DFT code. Its free atoms were relaxed in r²SCAN in VASP, to a largest force of 0.04 eV/Å.", "threshold_in_r²SCAN": {"eV": 6.22, "between_eV": [5.929, 6.255], "found": "where the spare energy vanishes, by interpolation", "the_Cl_leaves_just_above_it_as": "Cl", "ratio_to_the_frozen_removal_energy": 1.13}, "doubts": ["Some of these results are doubtful; see the notes after them."], "the_kicked_atoms": {"about": "In r²SCAN, before the kick. Bonds are judged by distance, up to 1.25 times the covalent radii's sum, but none is counted between a compound's cations, and only one for an H on a non-metal. Bader's charges scatter by about 0.1 e between like atoms.", "kicked_mass_Da": 35.5, "depth_of_the_Cl_under_the_highest_atom_Å": 0.34, "bonds_to_the_rest_Å": {"Cl–Al": [2.18]}, "Bader_charges_e": {"the_kicked_Cl": -0.84, "mean_of_the_atoms_that_hold_it": {"Al": 2.49}}, "the_slab's_gap_on_these_k_points_eV": 4.46}, "frozen_removal_energy": {"about": "The energy to take the kicked atoms far away with every atom frozen, theirs and the slab's, as single points on the r²SCAN structure. The slab and the free atoms are each neutral, and each the lowest that a few starting spins led to. The other methods start from r²SCAN's electronic states, and only rVV10 has long-range dispersion. Nothing relaxes, so it's more than a desorption energy.", "eV": {"r²SCAN": 5.52, "r²SCAN+rVV10": 5.59, "PBEsol": 5.51, "RPBE": 5.12, "HSE06": 5.46}, "the_methods": "agree that it costs energy", "spread_eV": 0.48, "spread_%_of_r²SCAN's": 8.6, "moments_in_r²SCAN_μB": {"free Cl": 1, "the slab that is left": 1.0}}, "trials_in_r²SCAN": [{"kick_eV": 5.929, "outcome": "Cl comes clear, but would fall back", "after_fs": 58, "steps_calculated": 39, "highest_rise_Å": 2.55, "kinetic_energy_along_the_normal_eV": 2.18, "binding_that_remains_eV": 2.44, "spare_eV": -0.32, "drift_of_the_total_energy_%_of_the_kick": 1.1}, {"kick_eV": 6.255, "outcome": "Cl leaves", "after_fs": 55, "steps_calculated": 37, "highest_rise_Å": 2.54, "kinetic_energy_along_the_normal_eV": 2.51, "binding_that_remains_eV": 2.41, "spare_eV": 0.04, "drift_of_the_total_energy_%_of_the_kick": 1.0}, {"kick_eV": 6.599, "outcome": "Cl leaves", "after_fs": 54, "steps_calculated": 36, "highest_rise_Å": 2.58, "kinetic_energy_along_the_normal_eV": 2.84, "binding_that_remains_eV": 2.39, "spare_eV": 0.38, "drift_of_the_total_energy_%_of_the_kick": 1.1}, {"kick_eV": 8.024, "outcome": "Cl leaves", "after_fs": 46, "steps_calculated": 31, "highest_rise_Å": 2.55, "kinetic_energy_along_the_normal_eV": 4.3, "binding_that_remains_eV": 2.34, "spare_eV": 1.88, "drift_of_the_total_energy_%_of_the_kick": 1.0}], "the_slowest_flight_that_left": {"about": "In r²SCAN, after the kick of 6.255 eV. The rise, the kinetic energy and the pull are along the normal, for the centre of mass of the kicked atoms with any ligands that hung on them, less any that have broken away. Their moment is that within the PAW spheres, which hold only part of it.", "columns": ["fs", "rise_Å", "kinetic_energy_eV", "the_cell's_potential_energy_eV", "pull_back_eV_per_Å", "moment_μB"], "rows": [[8.8, 0.5, 5.48, 0.77, 2.2, 0.0], [19.3, 1.04, 4.33, 1.88, 1.93, 0.0], [29.8, 1.53, 3.53, 2.66, 1.41, 0.0], [41.8, 2.03, 2.93, 3.2, 0.99, 0.0], [55.3, 2.54, 2.51, 3.52, 0.65, 0.0]], "hardest_pull_eV_per_Å": 2.23, "at_a_rise_of_Å": 0.66, "as_Cl_comes_clear": {"angle_from_the_normal_deg": 1, "kinetic_energy_of_its_sideways_motion_eV": 0.0, "kinetic_energy_of_the_slab_eV": 0.28, "largest_move_of_an_atom_of_the_slab_Å": 0.37}}, "least_energy_of_a_particle_that_could_give_the_kick": {"about": "By the kinematics of one elastic head-on collision, from the r²SCAN threshold. They hold only for one direct hit from behind the atom, as by an electron that has crossed a thin foil, and aren't thresholds for a plasma's ions.", "an_ion_eV": {"He": 17.1, "Ne": 6.73, "Ar": 6.24, "Kr": 7.45, "Xe": 9.29}, "an_electron_keV": 92.2}, "tests_of_the_method": {"The frozen removal energy in r²SCAN on a shifted 2×2 mesh": {"eV": 5.57, "difference_eV": 0.05, "difference_%": 1.0}}, "structure": {"about": "In Å, with atoms counted from 0.", "cell": [[10.363, 0.0, 0.0], [-0.074, 10.699, 0.0], [0.0, 0.0, 25.8]], "symbols": ["Al", "Al", "O", "O", "O", "Al", "O", "Al", "O", "O", "O", "Al", "O", "O", "O", "Al", "O", "Al", "Al", "Al", "Al", "O", "O", "O", "O", "Al", "O", "O", "O", "Al", "O", "Al", "O", "Al", "Al", "O", "O", "O", "O", "Al", "O", "O", "Al", "O", "H", "H", "O", "H", "H", "O", "H", "H", "Al", "Al", "O", "O", "O", "O", "O", "Al", "O", "Al", "Al", "O", "O", "Al", "O", "Al", "Al", "Al", "O", "Al", "O", "O", "Al", "O", "O", "Al", "Al", "O", "Al", "O", "Al", "Al", "Al", "Al", "Al", "O", "O", "O", "O", "O", "O", "O", "H", "O", "O", "O", "O", "O", "H", "O", "O", "H", "O", "H", "O", "H", "H", "H", "Cl", "H", "H"], "positions": [[1.776, 5.05, 4.104], [1.059, 2.227, 4.485], [7.309, 9.059, 3.923], [9.895, 2.857, 3.856], [2.843, 6.349, 4.106], [8.641, 10.293, 4.097], [2.407, 3.369, 4.13], [9.449, 4.684, 4.081], [7.394, 1.112, 4.008], [9.609, 8.793, 4.656], [0.419, 4.942, 5.326], [3.141, 7.388, 5.432], [5.21, 2.731, 4.013], [3.776, 9.044, 5.201], [1.708, 0.529, 4.281], [8.071, 7.672, 4.858], [9.387, 0.712, 5.424], [8.473, 2.212, 4.85], [3.864, 3.176, 5.336], [5.698, 9.097, 4.78], [2.936, 10.63, 5.5], [1.593, 7.613, 6.329], [4.031, 1.361, 5.509], [7.882, 4.029, 4.639], [8.667, 6.339, 3.703], [10.305, 8.272, 6.16], [9.011, 7.104, 6.36], [6.329, 7.542, 5.528], [4.096, 6.629, 6.674], [0.954, 4.024, 6.782], [0.801, 2.328, 6.245], [0.226, 0.58, 6.739], [2.728, 4.054, 6.619], [5.694, 1.061, 4.626], [6.879, 4.149, 6.114], [1.936, 10.629, 6.955], [9.971, 9.604, 7.252], [5.972, 10.427, 5.972], [5.134, 4.168, 6.174], [5.875, 6.843, 7.183], [7.274, 5.504, 7.122], [7.605, 2.534, 6.503], [4.009, 4.947, 7.604], [0.467, 5.129, 2.828], [0.559, 4.656, 2.0], [9.216, 6.821, 3.071], [5.081, 10.394, 3.52], [5.632, 10.403, 2.731], [5.85, 3.325, 3.611], [9.748, 10.666, 2.761], [9.607, 0.713, 2.198], [1.074, 0.032, 3.696], [8.968, 5.993, 7.783], [1.763, 7.224, 8.061], [10.026, 4.492, 7.89], [5.293, 5.73, 8.624], [2.53, 5.734, 8.576], [9.813, 1.311, 8.264], [0.06, 7.079, 8.519], [5.978, 10.041, 7.674], [4.184, 3.247, 8.518], [10.22, 4.347, 9.691], [2.716, 10.364, 8.514], [8.651, 5.617, 9.672], [2.429, 8.641, 8.921], [9.049, 9.954, 8.776], [6.143, 8.325, 8.221], [8.009, 1.758, 8.029], [6.184, 2.693, 10.616], [0.446, 1.641, 9.909], [4.515, 10.519, 8.612], [4.797, 5.631, 11.293], [2.099, 11.704, 9.461], [6.875, 2.53, 9.055], [3.168, 2.688, 9.898], [3.545, 4.252, 10.878], [8.52, 8.438, 9.644], [6.763, 8.287, 9.925], [2.622, 8.352, 10.714], [7.592, 0.014, 8.197], [8.742, 2.806, 12.064], [-0.773, 2.913, 10.545], [2.317, 5.355, 10.305], [4.812, -0.015, 10.44], [7.881, 10.752, 11.352], [9.862, 7.123, 10.285], [7.57, 5.667, 11.166], [1.16, 12.132, 11.702], [10.988, 5.643, 10.667], [3.293, 6.757, 10.969], [3.56, -0.939, 11.171], [7.363, 1.754, 11.676], [8.374, 4.507, 12.428], [8.811, 6.939, 11.824], [1.804, 11.413, 11.814], [1.45, 3.344, 9.589], [9.714, 2.029, 13.278], [4.658, 1.738, 10.686], [6.23, 4.417, 10.998], [6.257, 6.896, 10.86], [5.071, 2.851, 8.407], [9.406, 10.809, 10.381], [0.802, 8.332, 11.037], [0.382, 9.196, 11.206], [6.385, 9.946, 10.638], [9.289, 11.994, 13.795], [8.276, 9.834, 12.777], [5.997, 5.13, 8.914], [7.593, 9.639, 13.427], [10.99, 1.57, 12.5], [4.975, 5.783, 13.459], [8.584, 7.766, 12.282], [9.032, 5.017, 12.924]], "held_atoms": [0, 1, 2, 3, 4, 5, 6, 7, 8, 9, 10, 11, 12, 13, 14, 15, 16, 17, 18, 19, 20, 21, 22, 23, 24, 25, 26, 27, 28, 29, 30, 31, 32, 33, 34, 35, 36, 37, 38, 39, 40, 41, 42, 43, 44, 45, 46, 47, 48, 49, 50, 51], "kicked_atoms": [110], "direction_of_the_kick": [0, 0, 1], "moves_of_over_0.2_Å_by_the_end_of_the_trial_at_6.255_eV": {"O 98": [-0.05, 0.01, 0.23], "H 105": [0.09, 0.25, 0.25], "Cl 110": [0.01, -0.02, 2.54], "H 112": [-0.17, -0.08, 0.22]}}, "notes_on_the_results": {"doubts": ["At 6.255 eV, Cl came clear with no moment, though it has an odd number of electrons when neutral. So it's probably an ion there, and the binding that remains, 2.41 eV (39% of the kick), includes the cost of making it neutral. As an ion, it may leave after a weaker kick."]}, "run_times": ["r²SCAN relaxation in VASP (113 atoms): 317 s on 32 vCPUs (AMD EPYC).", "single point in VASP (r²SCAN), 8 runs (112 to 113 atoms): 53 to 331 s each on 32 vCPUs (AMD EPYC, Intel Xeon).", "single points of a free atom or molecule in VASP, in several spin states (r²SCAN) (1 atoms): 31 s on 16 vCPUs (AMD EPYC).", "a leg of a r²SCAN trajectory in VASP, 4 runs (113 atoms): 933 to 1,323 s each on 32 vCPUs (AMD EPYC, Intel Xeon).", "single points in VASP (r²SCAN, r²SCAN+rVV10, PBEsol, RPBE), 2 runs (112 to 113 atoms): 119 to 235 s each on 32 vCPUs (AMD EPYC).", "single points of a free atom or molecule in VASP, in several spin states (r²SCAN, r²SCAN+rVV10, PBEsol, RPBE) (1 atoms): 41 s on 16 vCPUs (AMD EPYC).", "r²SCAN single point in VASP, with Bader's charges by critic2 (113 atoms): 69 s on 32 vCPUs (AMD EPYC).", "single points in VASP (r²SCAN, HSE06), 2 runs (112 to 113 atoms): 351 to 821 s each on 32 vCPUs (AMD EPYC, Intel Xeon).", "single points of a free atom or molecule in VASP, in several spin states (r²SCAN, HSE06) (1 atoms): 42 s on 16 vCPUs (Intel Xeon)."]}